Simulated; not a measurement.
{"formula": "CaZrSi6O15·2H2O", "space_group": "C2/m", "property": "electric field gradients and quadrupole couplings", "method": {"name": "r²SCAN", "program": "dft", "known_error": "In our tests on 74 crystals, 83 quadrupole couplings of various elements lay typically 10% from the measured ones, and within 25% four times in five, though small ones can be far off."}, "notes": ["The gradients are for atoms at rest. Vzz is the tensor's principal value of largest size. A coupling is the size of eQVzz/h, for the isotope's tabulated quadrupole moment Q (Stone, IAEA, INDC(NDS)-0833, 2021). A site's number counts its element's sites in the structure's order.", "Our tests had no ²H. Where water or a CH₃, NH₃ or NH₄ group turns, a measured coupling is an average, and can be far smaller.", "The remaining notes are on the crystal's structure and ground state.", "The gap in r²SCAN is typically 20 to 30% too narrow, by our tests."], "caution": "Some of these results are doubtful; see the notes after them.", "structure": {"cell": {"a": 14.052, "b": 14.197, "c": 7.913, "beta": 108.89}, "sites": [["Ca", "4i", 0.251, 0, 0.9629], ["Zr", "4e", 0.25, 0.25, 0], ["H", "8j", 0.0367, 0.0541, 0.7745], ["H", "8j", 0.0363, 0.4455, 0.8167], ["Si", "8j", 0.0037, 0.2552, 0.301], ["Si", "8j", 0.1671, 0.1106, 0.2819], ["Si", "8j", 0.1834, 0.386, 0.3304], ["O", "4h", 0, 0.2385, 0.5], ["O", "4i", 0.0807, 0, 0.789], ["O", "4i", 0.1416, 0, 0.2906], ["O", "4i", 0.321, 0, 0.6929], ["O", "4i", 0.4209, 0, 0.1413], ["O", "8j", 0.0609, 0.1641, 0.252], ["O", "8j", 0.0692, 0.3507, 0.2997], ["O", "8j", 0.1042, 0.2667, 0.8421], ["O", "8j", 0.2111, 0.129, 0.1217], ["O", "8j", 0.2265, 0.3496, 0.1781], ["O", "8j", 0.2469, 0.1425, 0.4711]], "relaxed_in": "r²SCAN", "starting_structure": "a calculated one from the Materials Project"}, "values": {"sites": {"Ca": {"Vzz_1e21_V_per_m2": 2.17, "asymmetry": 0.32, "isotope": "43Ca", "quadrupole_coupling_size_MHz": 2.14, "highest_NQR_line_MHz": 0.453}, "Zr": {"Vzz_1e21_V_per_m2": -8.8, "asymmetry": 0.77, "isotope": "91Zr", "quadrupole_coupling_size_MHz": 37.4, "highest_NQR_line_MHz": 10.3}, "H1": {"Vzz_1e21_V_per_m2": 3.95, "asymmetry": 0.13, "isotope": "2H", "quadrupole_coupling_size_MHz": 0.273, "highest_NQR_line_MHz": 0.214}, "H2": {"Vzz_1e21_V_per_m2": 3.9, "asymmetry": 0.13, "isotope": "2H", "quadrupole_coupling_size_MHz": 0.27, "highest_NQR_line_MHz": 0.211}, "Si1": {"Vzz_1e21_V_per_m2": -2.9, "asymmetry": 0.38}, "Si2": {"Vzz_1e21_V_per_m2": -2.02, "asymmetry": 0.36}, "Si3": {"Vzz_1e21_V_per_m2": -2.17, "asymmetry": 0.92}, "O1": {"Vzz_1e21_V_per_m2": 9.67, "asymmetry": 0.07, "Vzz_axis": "along c (towards a neighbouring Si)", "isotope": "17O", "quadrupole_coupling_size_MHz": 5.99, "highest_NQR_line_MHz": 1.79}, "O2": {"Vzz_1e21_V_per_m2": -14.9, "asymmetry": 0.78, "Vzz_axis": "at 89° to the line to its nearest atom, an H", "isotope": "17O", "quadrupole_coupling_size_MHz": 9.25, "highest_NQR_line_MHz": 2.54}, "O3": {"Vzz_1e21_V_per_m2": 8.9, "asymmetry": 0.14, "Vzz_axis": "along b", "isotope": "17O", "quadrupole_coupling_size_MHz": 5.51, "highest_NQR_line_MHz": 1.65}, "O4": {"Vzz_1e21_V_per_m2": 9.1, "asymmetry": 0.12, "Vzz_axis": "along b (towards a neighbouring Si)", "isotope": "17O", "quadrupole_coupling_size_MHz": 5.63, "highest_NQR_line_MHz": 1.69}, "O5": {"Vzz_1e21_V_per_m2": -14.8, "asymmetry": 0.76, "Vzz_axis": "at 90° to the line to its nearest atom, an H", "isotope": "17O", "quadrupole_coupling_size_MHz": 9.19, "highest_NQR_line_MHz": 2.53}, "O6": {"Vzz_1e21_V_per_m2": 8.77, "asymmetry": 0.4, "Vzz_axis": "at 16° to its shortest bond (to Si)", "isotope": "17O", "quadrupole_coupling_size_MHz": 5.43, "highest_NQR_line_MHz": 1.58}, "O7": {"Vzz_1e21_V_per_m2": 8.46, "asymmetry": 0.49, "Vzz_axis": "at 19° to its shortest bond (to Si)", "isotope": "17O", "quadrupole_coupling_size_MHz": 5.24, "highest_NQR_line_MHz": 1.51}, "O8": {"Vzz_1e21_V_per_m2": 5.14, "asymmetry": 0.09, "Vzz_axis": "towards a neighbouring Si", "isotope": "17O", "quadrupole_coupling_size_MHz": 3.18, "highest_NQR_line_MHz": 0.953}, "O9": {"Vzz_1e21_V_per_m2": 5.06, "asymmetry": 0.7, "Vzz_axis": "towards a neighbouring Si", "isotope": "17O", "quadrupole_coupling_size_MHz": 3.13, "highest_NQR_line_MHz": 0.871}, "O10": {"Vzz_1e21_V_per_m2": 5.12, "asymmetry": 0.59, "Vzz_axis": "towards a neighbouring Si", "isotope": "17O", "quadrupole_coupling_size_MHz": 3.17, "highest_NQR_line_MHz": 0.897}, "O11": {"Vzz_1e21_V_per_m2": 9.27, "asymmetry": 0.17, "Vzz_axis": "at 15° to its shortest bond (to Si)", "isotope": "17O", "quadrupole_coupling_size_MHz": 5.74, "highest_NQR_line_MHz": 1.71}}}, "ground_state": {"method": "r²SCAN", "program": "dft", "energy_above_hull_meV_per_atom": 8, "magnetic_order": "none"}, "notes_on_the_results": {"notes": ["By Löwdin's projections, O1's p orbital along the axis of Vzz holds 1.60 electrons, and the two across it 1.82 each on average; O2's p orbital along the axis of Vzz holds 1.95 electrons, and the two across it 1.56 each on average; O5's p orbital along the axis of Vzz holds 1.95 electrons, and the two across it 1.56 each on average. These counts move charge from anions to cations, so they compare only between sites with like neighbours, and to about 0.03 electron. In our tests such counts followed large changes of a gradient, but not always those of about 10%.", "Where the asymmetry is near 1, Vzz's sign and axis say little.", "The remaining notes are on the crystal's structure and ground state.", "The crystal's relaxation moved far from the starting structure."]}, "run_times": {"this_property": ["r²SCAN single point with electric field gradients (58 atoms, 60 k-points): 28 s on 16 vCPUs (AMD EPYC).", "r²SCAN single point (58 atoms, 60 k-points): 32 s on 16 vCPUs (AMD EPYC).", "Together these used 16 vCPU-minutes."]}}